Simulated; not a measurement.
{"formula": "La3Pt8Ga", "space_group": "R3m", "property": "orbital make-up of the electronic states", "method": {"name": "r²SCAN, with Löwdin's projections of the states", "program": "our DFT code", "known_error": "In our tests on 61 crystals, our DFT code and VASP agreed within 0.05 eV on a centre and 1 point on a share nine times in ten, but another choice of orbitals often changes a share by 10 to 60% of itself, and typically moves a centre by 0.1 eV, or by 0.3 for an early metal's d and 0.7 for a metal's p."}, "notes": ["Our DFT code projects the states on free atoms' orbitals, made orthogonal by Löwdin's method, and our own script averages over energy, so counts and shares are approximate.", "A shell's centre is the mean energy of the middle 80% of its filled states, over all its element's atoms, and its marks are the means around their 10% and 90% points. Its count includes its share of the bonds, so a formally empty shell has one too.", "Energies are from the Fermi level, and states are counted down to −12 eV, or −17 for La 5d, Ga 4s and Ga 4p. A shell may have gaps between its marks, so its centre is a mean and needn't be a level. Weight in a distant band can pull a mark far out, and the centre too.", "Densities of states are of both spins, and are converged to about 5%, except beside narrow peaks and in dips. Those at the Fermi level are averaged over about 0.1 eV, so beside a steep edge they take in its tail.", "The rest of the states lies in shells that aren't named, such as most elements' outer s, or in no orbital, as between the atoms. Most metals' empty p shells aren't projected on, so their neighbours' counts and shares take in part of that weight.", "The d shell of La is wide enough to take in part of the neighbours' states, so its weight in the filled states and at the Fermi level can be too high.", "The f shell of La is empty in the free atom, so its count is mixed in from other states, and its weight in the filled states and at the Fermi level depends much on the projection.", "These states are calculated without spin–orbit coupling, which would split Pt 5d."], "values": {"filled_shells": {"La 5d": {"electrons_per_atom": 2.1, "centre_eV": -3.48, "lower_mark_eV": -6.1, "upper_mark_eV": -0.7}, "La 4f": {"electrons_per_atom": 0.2, "centre_eV": -2.59, "lower_mark_eV": -5.0, "upper_mark_eV": -0.5}, "Pt 5d": {"electrons_per_atom": 8.9, "centre_eV": -3.49, "lower_mark_eV": -5.5, "upper_mark_eV": -1.5}, "Ga 4s": {"electrons_per_atom": 1.4, "centre_eV": -5.97, "lower_mark_eV": -8.5, "upper_mark_eV": -1.4}, "Ga 4p": {"electrons_per_atom": 1.9, "centre_eV": -3.4, "lower_mark_eV": -6.4, "upper_mark_eV": -0.4}}, "states_at_the_fermi_level_per_eV_per_atom": 0.61, "mean_states_per_eV_per_atom_in_ranges_from_the_fermi_level": {"−1.5 to 0 eV": 0.51, "−0.3 to 0 eV": 0.49, "0 to 0.3 eV": 0.5, "0 to 1.5 eV": 0.55}, "shares_at_the_fermi_level_percent": {"Pt 5d": 37, "La 5d": 25, "Ga 4p": 11, "La 4f": 3, "Ga 4s": 1, "the rest": 23}, "states_at_the_fermi_level_per_eV_per_atom_of_its_element": {"La 5d": 0.6, "La 4f": 0.082, "Pt 5d": 0.34, "Ga 4s": 0.07, "Ga 4p": 0.8}}, "structure": {"cell": {"a": 5.515, "c": 26.873}, "sites": [["La", "3a", 0, 0, 0], ["La", "3a", 0, 0, 0.1315], ["La", "3a", 0, 0, 0.5248], ["Pt", "3a", 0, 0, 0.3197], ["Pt", "3a", 0, 0, 0.8212], ["Pt", "9b", 0.164, 0.836, 0.4054], ["Pt", "9b", 0.1685, 0.8315, 0.9036], ["Ga", "3a", 0, 0, 0.6631]], "relaxed_in": "r²SCAN", "starting_structure": "a calculated one from the Alexandria database"}, "ground_state": {"method": "r²SCAN", "program": "our DFT code", "energy_above_hull_meV_per_atom": 59, "magnetic_order": "none"}, "notes_on_the_results": {"notes": ["Within 1.5 eV of the Fermi level the density of states, per eV and atom and averaged over about 0.1 eV, is highest (1.08) at the lower end of that range. Within 1.5 eV of the Fermi level it is lowest (0.28) at +0.30 eV."]}, "run_times": {"this_property": ["Our DFT code, r²SCAN single point with density of states (12 atoms, 8×8×8 k-mesh, 14×14×14 k-mesh for the density of states): 71 s on 16 vCPUs (AMD EPYC)."]}}